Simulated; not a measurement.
{"formula": "Ca2RuIrSi2", "space_group": "P-4m2", "property": "Mössbauer parameters", "of": {"nucleus": "99Ru"}, "method": {"name": "r²SCAN", "program": "dft", "known_error": "In our tests its isomer shifts missed 11 measured ones by 0.06 mm/s on average, of a range of 1.9."}, "notes": ["The parameters are for atoms at rest. Velocities are for the γ ray of 89.4 keV. The coupling is eQVzz, for the excited level's tabulated quadrupole moment Q of +231 mb (Stone, IAEA, INDC(NDS)-0833, 2021).", "The isomer shift is against Ru metal, from the density at the nucleus by a straight line that is fitted to the measured shifts of 11 sites. Four of those are complex ions, which we calculated in salts of our own choice. We haven't compared this nucleus's calculated couplings with measured ones.", "Spin–orbit coupling is left out, which can move the gradients at and beside Ir. In our tests it moved some heavy elements' by next to nothing, and Bi's in Bi₂Se₃ by over half."], "structure": {"cell": {"a": 4.187, "c": 6.781}, "sites": [["Ca", "2g", 0, 0.5, 0.3257], ["Ru", "1a", 0, 0, 0], ["Ir", "1b", 0.5, 0.5, 0], ["Si", "2g", 0, 0.5, 0.8239]], "relaxed_in": "r²SCAN", "starting_structure": "a guess, made by putting other elements into another crystal's structure, and relaxing or resizing it with learned potentials"}, "values": {"sites": {"Ru": {"isomer_shift_mm_per_s": -0.36, "quadrupole_coupling_mm_per_s": 0.37, "Vzz_1e21_V_per_m2": 4.83, "asymmetry": 0, "Vzz_axis": "along c"}}}, "ground_state": {"method": "r²SCAN", "program": "dft", "energy_above_hull_meV_per_atom": 0, "magnetic_order": "none"}, "notes_on_the_results": {"notes": ["By Löwdin's projections, Ru's d orbitals hold 7.60 electrons, and dxy + dx²−y² − (dxz + dyz)/2 − dz² is −0.29, with z along the axis of Vzz. These counts move charge from anions to cations, so they compare only between sites with like neighbours, and to about 0.03 electron. A positive imbalance makes Vzz more positive, but uneven p orbitals, which aren't counted, often outweigh it."]}, "run_times": {"this_property": ["r²SCAN single point with electric field gradients (6 atoms, 3,200 k-points): 15 s on 16 vCPUs (AMD EPYC).", "r²SCAN single point with electric field gradients (6 atoms, 1,536 k-points): 29 s on 4 vCPUs (AMD EPYC).", "r²SCAN single point (6 atoms, 720 k-points): 16 s on 4 vCPUs (AMD EPYC).", "Together these used 7.0 vCPU-minutes."]}}